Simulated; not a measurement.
{"series": "Capture at the levels of Cu_i in α-quartz SiO₂", "what_changes": "the charge", "about": "These values are gathered from the members' own records, and the series may have further members that aren't given here. A pair of members is compared in the methods that have both. The methods disagree on it if two put it in opposite orders, each by more than any stated margin, and it's otherwise too close to tell if one is within that margin. Signs are counted likewise. A percentage is null where the mean size is within the margin. Agreement between methods doesn't show that they're right.", "quantities": [{"quantity": "the level above the valence band, in eV", "methods_and_checks": ["DFT, in supercells of 120 to 224 sites, with the screened hybrid HSE06, r²SCAN with 1/ε∞ of exact exchange (DD-r²SCAN), the middle-range hybrid HISS and plain r²SCAN. Each has its own band edges and its own curves, along the line between the two charges' minima. A small v is a vacancy. HSE06's levels passed their lab check, missing 55 measured ones, mostly in Si, Ge and GaN, by 0.13 eV on average (10% of the gap), while HISS's and r²SCAN's failed it. HSE06's differences within a host missed by 0.14 eV, nearly their own mean size, its only three in oxides were about 0.4 eV too shallow, and no gate oxide or silicon nitride was checked."], "members": [{"member": "(+2/+1)", "note": "Its own record has further notes.", "HSE06": 1.44, "r²SCAN": 0.59}, {"member": "(+1/0)", "note": "0 is never the stable charge. Its own record has further notes.", "HSE06": 6.5, "DD-r²SCAN": 8.44, "HISS": 7.47, "r²SCAN": 5.47}], "agreement": {"margin": 0.03, "all methods": {"on_each_member's_sign": {"agree": 2, "disagree": 0}, "on_each_pair's_order": {"disagree": 0}}, "r²SCAN against HSE06": {"on_each_member's_sign": {"agree": 2, "disagree": 0}, "on_each_pair's_order": {"disagree": 0}, "mean_difference": -0.94, "mean_absolute_difference_as_percent_of_the_mean_size": 23.7, "mean_absolute_difference_in_changes_between_members_as_percent_of_their_mean_size": 3.6}}}, {"quantity": "the mean of the two charges' relaxation energies, in eV", "methods_and_checks": ["DFT, in supercells of 120 to 224 sites, with the screened hybrid HSE06, r²SCAN with 1/ε∞ of exact exchange (DD-r²SCAN), the middle-range hybrid HISS and plain r²SCAN. Each has its own band edges and its own curves, along the line between the two charges' minima. A small v is a vacancy. These missed their lab check: 20 in HSE06, mostly in GaN, were too large by 0.17 eV on average (53% of their mean), as an offset and not a factor, though changes within a host were good to 28%."], "members": [{"member": "(+2/+1)", "note": "Its own record has further notes. r²SCAN's rests on an extended curve.", "HSE06": 1.26, "r²SCAN": 1.14}, {"member": "(+1/0)", "note": "0 is never the stable charge. Its own record has further notes. HSE06's and r²SCAN's rest on an extended curve. In DD-r²SCAN and HISS the relaxation energy of Cu_i(0) is from a calculated point that the curves leave out, where the carrier has partly spread.", "DD-r²SCAN": 2.34, "HISS": 2.29}]}, {"quantity": "the classical barrier to capturing a hole, in eV, where the level is in the gap and the curves give one under 2.5", "methods_and_checks": ["DFT, in supercells of 120 to 224 sites, with the screened hybrid HSE06, r²SCAN with 1/ε∞ of exact exchange (DD-r²SCAN), the middle-range hybrid HISS and plain r²SCAN. Each has its own band edges and its own curves, along the line between the two charges' minima. A small v is a vacancy. These missed their lab check: half of 16 in HSE06 were 0.12 to 2.3 eV where the measured activation energy is under 0.09, so a high one doesn't show that the real capture is slow."], "members": [{"member": "(+2/+1)", "note": "Its own record has further notes. r²SCAN's rests on an extended curve.", "HSE06": 0.01, "r²SCAN": 0.06}, {"member": "(+1/0)", "note": "0 is never the stable charge. Its own record has further notes. HSE06's is over 2.5."}]}]}